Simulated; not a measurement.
{"formula": "Ta3NbC4", "space_group": "Cmmm", "property": "relaxed structure and formation energy", "method": {"name": "r²SCAN", "program": "dft", "known_error": "On alloys and other crystals with few anions or none in our tests, it missed measured formation enthalpies by 0.05 eV per atom and volumes by 1.5% on average. Its competing phases and elements may have used any of our builds. Put on one zero, their energies agreed within 0.13 meV per atom in nine of ten, but about one magnetic run in fifty ended in another state."}, "notes": ["A learned potential took the relaxation's first steps, and DFT finished it. No distortion of lower symmetry was looked for, except any that an order of spins or orbitals brings, so the crystal may be unstable against one.", "The values with spin–orbit coupling rest on a further run, with no atom moved. All the others leave it out.", "The hull is built from a list of measured and predicted phases of these elements, in the same method. Most of those were relaxed by a learned potential and then loosely by DFT, which in a few left the potential's cell as it was.", "In our tests the cohesive energies of 22 transition metals missed by 0.4 eV per atom on average, and a compound carries its elements' errors in proportion.", "The states at the Fermi level are averaged over about 0.1 eV.", "A label such as Ta1 counts that element's sites, in the structure's order.", "The formation energy is relative to bcc Ta, bcc Nb and graphite.", "Our list of phases has no other structure of this formula, so none was compared."], "structure": {"cell": {"a": 6.315, "b": 8.939, "c": 3.159}, "sites": [["Ta", "2a", 0, 0, 0], ["Ta", "4f", 0.25, 0.25, 0.5], ["Nb", "2b", 0.5, 0, 0], ["C", "4h", 0.2469, 0, 0.5], ["C", "4i", 0, 0.2483, 0]], "relaxed_in": "r²SCAN", "before_relaxation": {"source": "a calculated one from the Alexandria database", "space_group": "Cmmm", "cell": {"a": 6.365, "b": 8.958, "c": 3.17}, "sites": [["Ta", "2a", 0, 0, 0], ["Ta", "4f", 0.25, 0.25, 0.5], ["Nb", "2b", 0.5, 0, 0], ["C", "4h", 0.2465, 0, 0.5], ["C", "4i", 0, 0.2482, 0]]}}, "values": {"formation_energy_eV_per_atom": -0.678, "energy_above_hull_meV_per_atom": 9, "cohesive_energy_eV_per_atom": 8.27, "band_gap_eV": 0.0, "states_at_fermi_level_per_eV_per_atom": 0.31, "unenhanced_sommerfeld_coefficient_mJ_per_K2_per_mol_of_atoms": 0.72, "density_g_per_cm3": 12.74, "volume_Å3_per_atom": 11.15, "magnetic_order": "none", "formation_energy_with_spin_orbit_eV_per_atom": -0.672, "band_gap_with_spin_orbit_eV": 0.0, "states_at_fermi_level_with_spin_orbit_per_eV_per_atom": 0.31, "dimensions_of_bonding": 3, "is_polar": false, "nearest_neighbours_Å": {"Ta–C": 2.22, "Nb–C": 2.25}, "neighbours": {"Ta1": "6 C at 2.22 Å, 2 Nb at 3.16 Å and 10 Ta at 3.16 Å [TaC₆ octahedron]", "Ta2": "6 C at 2.23 Å, 8 Ta at 3.16 Å and 4 Nb at 3.16 Å [TaC₆ octahedron]", "Nb": "6 C at 2.25 Å, 10 Ta at 3.16 Å and 2 Nb at 3.16 Å [NbC₆ octahedron]", "C1": "4 Ta (2 at 2.22 and 2 at 2.23 Å) and 2 Nb at 2.25 Å", "C2": "5 Ta (1 at 2.22 and 4 at 2.23 Å) and 1 Nb at 2.25 Å"}, "lowest_mixture_of_other_formulas": [{"formula": "TaC", "space_group": "Fm-3m", "share_of_atoms": 0.5, "formation_energy_eV_per_atom": -0.688, "structure_is_from": "the Materials Project"}, {"formula": "TaNbC2", "space_group": "P6_3/mmc", "share_of_atoms": 0.5, "formation_energy_eV_per_atom": -0.686, "structure_is_from": "our own calculations"}], "energy_above_that_mixture_meV_per_atom": 9}, "notes_on_the_results": {"notes": ["Through its 6 C, Ta1 shares edges with 10 Ta and 2 Nb, and corners with 6 Nb. Through its 6 C, Ta2 shares edges with 8 Ta and 4 Nb, and corners with 6 Ta (Ta–C–Ta 179°). Through its 6 C, Nb shares edges with 10 Ta and 2 Nb, and corners with 6 Ta.", "The relaxed crystal is itself among the listed phases, one from Alexandria.", "No lower state came from starting with parallel or opposed spins."]}, "run_times": {"relaxation_and_ground_state": ["The learned potential PET-MAD, first guess at the structure, which DFT may not use (8 atoms): 12 s on 4 vCPUs (Intel Xeon).", "r²SCAN single point, 7 runs: from 6 s (8 atoms, 432 k-points, light settings) to 21 s (16 atoms, 168 k-points, spin-polarised, light settings) on 4 vCPUs (Intel Xeon), summing to 76 s.", "r²SCAN single point, 7 runs: from 4 s (8 atoms, 336 k-points, spin-polarised, light settings) to 12 s (16 atoms, 216 k-points, spin-polarised, light settings) on 16 vCPUs (AMD EPYC), summing to 50 s.", "r²SCAN relaxation, 2 runs (8 atoms): 19 s (432 k-points, 6 steps) and 27 s (960 k-points, 4 steps) on 4 vCPUs (Intel Xeon).", "r²SCAN single point with band energies (8 atoms, 540 k-points, bands at 403 k-points): 24 s on 4 vCPUs (Intel Xeon 6975P-C).", "r²SCAN single point with density of states (8 atoms, 250 k-points, 2,000-point k-mesh for the density of states): 5 s on 16 vCPUs (AMD EPYC).", "r²SCAN+SOC single point with density of states (8 atoms, 250 k-points, 2,000-point k-mesh for the density of states): 12 s on 16 vCPUs (AMD EPYC).", "Together these used 28 vCPU-minutes."]}}